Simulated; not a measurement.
{"formula": "LuIr2", "space_group": "Fd-3m", "property": "Mössbauer parameters", "of": {"nucleus": "193Ir"}, "method": {"name": "r²SCAN", "program": "dft", "known_error": "These runs use's own PAW data, which differ from the ground state's."}, "notes": ["Spin–orbit coupling is left out, which can move the gradients at and beside Lu and Ir. In our tests it moved some heavy elements' by next to nothing, and Bi's in Bi₂Se₃ by over half.", "The remaining notes are on the crystal's structure and ground state.", "A real form can lie above another if it is made at high pressure or temperature. DFT can also misrank two forms, as r²SCAN puts rutile above anatase, and hcp Co above bcc."], "caution": "The crystal's structure or ground state is in some doubt; see the notes after the results.", "structure": {"origin_choice": 2, "cell": {"a": 7.463}, "sites": [["Lu", "8a", 0.125, 0.125, 0.125], ["Ir", "16d", 0.5, 0.5, 0.5]], "relaxed_in": "r²SCAN", "starting_structure": "a measured one from the Crystallography Open Database"}, "values": {"sites": {"Ir": {"isomer_shift_mm_per_s": 1.02, "quadrupole_splitting_mm_per_s": -3.36, "Vzz_1e21_V_per_m2": -21.8, "asymmetry": 0, "Vzz_axis": "along ⟨111⟩"}}}, "ground_state": {"method": "r²SCAN", "program": "dft", "energy_above_hull_meV_per_atom": 21, "magnetic_order": "none"}, "notes_on_the_results": {"notes": ["The parameters are for atoms at rest. Velocities are for the γ ray of 73 keV. The splitting has the sign of eQVzz, for the ground level's tabulated quadrupole moment Q of +751 mb (Stone, IAEA, INDC(NDS)-0833, 2021).", "By Löwdin's projections in the DFT code, Ir's d orbitals hold 7.96 electrons, and dxy + dx²−y² − (dxz + dyz)/2 − dz² is +0.24, with z along the axis of Vzz. These counts move charge from anions to cations, so they compare only between sites with like neighbours, and to about 0.03 electron. A positive imbalance makes Vzz more positive, but uneven p orbitals, which aren't counted, often outweigh it.", "The isomer shift is against Ir metal, from the density at the nucleus by a straight line that is fitted to the measured shifts of 7 sites. So few sites make the known error itself unsure, and five of them are complex ions, which we calculated in salts of our own choice.", "The remaining notes are on the crystal's structure and ground state.", "The crystal lies 21 meV per atom above another structure of this formula, one from OQMD in space group P6_3/mmc.", "Spin–orbit coupling takes the ground state's density of states at the Fermi level from 0.55 to 0.68 per eV per atom."]}, "run_times": {"this_property": ["r²SCAN single point with electric field gradients (6 atoms, 16×16×16 k-mesh): 36 s on 4 vCPUs (Intel Xeon).", "r²SCAN single point with electric field gradients on a coarser k-mesh as a check (6 atoms, 12×12×12 k-mesh): 22 s on 4 vCPUs (Intel Xeon).", "r²SCAN single point (6 atoms, 1,024 k-points): 11 s on 4 vCPUs (AMD EPYC).", "Together these used 4.6 vCPU-minutes."]}}